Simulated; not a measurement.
{"formula": "Al4SnO7", "space_group": "Pmn2_1", "property": "surface energy and band edges", "of": {"face": "(1 1 0)", "termination": "O, with Sn at 0.23 Å beneath it as cut"}, "method": {"name": "r²SCAN on a slab, with HSE06 for the band edges that are marked so", "program": "dft", "known_error": "In our tests on ten faces, ionisation energies were on average 0.4 eV off in HSE06 and 0.8 in r²SCAN, and up to 1.1 and 1.7 too low (MgO), and seven faces' affinities 0.3 and 0.4 eV off on average, and up to 0.9 and 1.2; the surface energy is untested."}, "notes": ["The cut parts groups that share a corner in the crystal, and leaves the bridging O on only one of them. Such a face may bond again in a way that wasn't found, and lie much lower.", "The band edges are the crystal's own, and leave out the face's states in the gap.", "The cut breaks 5.9 Al–O (1.77 to 1.80 Å) and 2.9 Sn–O (2.20 Å) bonds per nm², for the two new faces together.", "The slab is bare and stoichiometric. A learned potential (PET-OMat) chose its cut and starting positions, from which r²SCAN relaxed it, with its middle held. A reconstruction may have been missed.", "The values leave out spin–orbit coupling.", "The remaining notes are on the crystal's structure and ground state.", "The gap in r²SCAN is typically 20 to 30% too narrow, by our tests."], "values": {"surface_energy_J_per_m2": 1.3, "ionisation_energy_eV": 6.48, "electron_affinity_eV": 2.51, "ionisation_energy_hse06_eV": 6.93, "electron_affinity_hse06_eV": 2.26, "gap_at_face_eV": 3.65, "empty_surface_states_below_conduction_bottom_eV": 0.32, "tensile_surface_stress_averaged_over_directions_N_per_m": -0.3, "outer_atoms_move_out_from_slab_middle_A": {"O": -0.16}}, "structure": {"cell": {"a": 12.64, "b": 5.177, "c": 4.966}, "sites": [["Al", "4b", 0.1207, 0.1699, 0], ["Al", "4b", 0.2443, 0.6732, 0.0139], ["Sn", "2a", 0, 0.6663, 0.3401], ["O", "2a", 0, 0.3104, 0.1005], ["O", "4b", 0.1237, 0.8375, 0.0835], ["O", "4b", 0.1479, 0.1957, 0.6646], ["O", "4b", 0.2199, 0.3643, 0.1676]], "relaxed_in": "r²SCAN", "starting_structure": "a calculated one from the Alexandria database", "slab": {"atoms": 120, "thickness_A": 24.0, "surface_cell": {"a": 4.97, "b": 13.66, "gamma": 90.0}}}, "ground_state": {"method": "r²SCAN", "program": "dft", "energy_above_hull_meV_per_atom": 110, "magnetic_order": "none"}, "notes_on_the_results": {"notes": ["Another cut of this face gives 1.23 J/m²."]}, "run_times": {"this_property": ["The learned potential PET-OMat, first guess at the structure, which DFT may not use (24 atoms): 13 s on 4 vCPUs (AMD EPYC).", "The learned potential PET-OMat, screening and relaxations of candidate slabs, 5 runs: from 2.5 min (at most 128 atoms, 1 face) to 9.8 min (at most 128 atoms, 13 faces) on 16 vCPUs (AMD EPYC), summing to 25 min.", "r²SCAN single point, 17 runs: from 8 s (72 atoms, 3 k-points, cell with vacuum) to 4.3 min (120 atoms, 44 k-points, cell with vacuum) on 16 vCPUs (AMD EPYC), summing to 13 min.", "r²SCAN single point, 7 runs: from 13 s (24 atoms, 9 k-points, cell with vacuum) to 39 s (48 atoms, 24 k-points) on 4 vCPUs (AMD EPYC), summing to 2.8 min.", "r²SCAN relaxation in a fixed cell, 10 runs (cell with vacuum): from 14 s (24 atoms, 16 k-points, 5 steps) to 82 s (120 atoms, 8 k-points, 7 steps) on 16 vCPUs (AMD EPYC), summing to 7.3 min.", "r²SCAN single point with band energies, 5 runs (cell with vacuum): from 55 s (48 atoms, 20 k-points, bands at 38 k-points) to 2.1 min (120 atoms, 10 k-points, bands at 18 k-points) on 16 vCPUs (AMD EPYC), summing to 8.1 min.", "r²SCAN single point with band energies, 2 runs (24 atoms, bands at 1 k-point): 11 s (18 k-points) and 13 s (30 k-points) on 4 vCPUs (AMD EPYC).", "HSE06 single point with band energies (24 atoms, 18 k-points, bands at 1 k-point): 20 s on 16 vCPUs (AMD EPYC).", "HSE06 single point, 5 runs (cell with vacuum): from 19 s (24 atoms, 9 k-points) to 83 s (72 atoms, 3 k-points) on 16 vCPUs (AMD EPYC), summing to 4.3 min.", "Together these used 16 vCPU-hours.", "These runs were for 6 cuts of its faces together."]}}